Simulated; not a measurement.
{"formula": "ZrCoCuIn", "space_group": "F-43m", "property": "Bader charges", "method": {"name": "r²SCAN, with Bader's analysis of the density", "program": "our DFT code", "known_error": "In our tests on over 100 crystals, our DFT code's and VASP's mean charges of an element differed by 0.01 e in the median, and by about 0.3 e at most, in perchlorates, where our DFT code's match a calculation with all the electrons."}, "notes": ["A Bader charge is not an oxidation state: in a salt it's usually smaller, and in an alloy it also counts how the atoms share the space.", "Our own script averages the atoms' charges, and gives any maximum of the density on a bond between two like atoms of a non-metal or metalloid to those atoms.", "Electrons between the atoms, as in an electride, count as an atom's unless the density has a maximum there.", "The remaining notes are on the crystal's structure and ground state.", "r²SCAN puts the magnetic metals Cr, Fe and Co too low in energy beside many of their compounds, so one that has been made can seem unstable, most of all where that element is among its competing phases.", "r²SCAN can give a metal moments that are too large, or that the real one lacks, and can choose the wrong order."], "caution": "The crystal's structure or ground state is in some doubt; see the notes after the results.", "values": {"mean_charges_e": {"Zr": 1.42, "Co": -0.69, "Cu": -0.65, "In": -0.08}, "mean_basin_volumes_Å3": {"Zr": 14.3, "Co": 16.1, "Cu": 15.5, "In": 18.6}}, "structure": {"cell": {"a": 6.364}, "sites": [["Zr", "4a", 0, 0, 0], ["Co", "4c", 0.25, 0.25, 0.25], ["Cu", "4d", 0.75, 0.75, 0.75], ["In", "4b", 0.5, 0.5, 0.5]], "relaxed_in": "r²SCAN", "starting_structure": "a calculated one from the Open Quantum Materials Database"}, "ground_state": {"method": "r²SCAN", "program": "our DFT code", "energy_above_hull_meV_per_atom": 35, "magnetic_order": "antiferromagnetic"}, "notes_on_the_results": {"notes": ["The remaining notes are on the crystal's structure and ground state.", "In its magnetic order, a distortion strains the crystal by up to 0.2% and shifts atoms by up to 0.01 Å, which is averaged out in the structure that is given."]}, "run_times": {"this_property": ["Our DFT code, r²SCAN single point with Bader charges (8 atoms, 864 k-points, spin-polarised): 35 s on 16 vCPUs (AMD EPYC)."]}}